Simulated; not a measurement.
{"formula": "ZrNBr", "space_group": "R-3m", "property": "point defect", "of": {"defect": "Br vacancy"}, "method": {"name": "HSE06 supercell at one k-point, with the atoms held where r²SCAN+rVV10 left them after a search in PBEsol, and corrected for its size", "program": "VASP 6.6.1, with our DFT code for the band gap and the permittivities, and pydefect 0.10.1 for the correction", "known_error": "Seven anion vacancies' levels were 0.5 eV from measured ones on average."}, "notes": ["Charges from +1 to −1 were calculated, in a supercell of 48 atoms whose images lie 9.6 Å apart. There, at one mean-value k-point, away from Γ, VASP relaxed five defect structures with PBEsol, and then, with r²SCAN+rVV10, the best at each charge that the defect held. A relaxation stops, often at its first step in the second functional, once it is predicted to gain under 4 meV more in the first or 8 meV in the second, and that gain is counted. One that runs out of steps may have up to 50 meV left. The size correction (after Kumagai and Oba) uses a static permittivity of 5.9 to 14.4 by axis.", "A shallow level's depth isn't the hybrid's own, since the model takes its mass and permittivity from the study in r²SCAN.", "The remaining notes are on the crystal's structure and ground state.", "The gap in r²SCAN+rVV10 is typically 20 to 30% too narrow, by our tests."], "caution": "Some of these results are doubtful; see the notes after them.", "values": {"host_band_gap_eV": 2.37, "stable_charges": [1, 0], "transition_levels": [{"charges": "+1/0", "above_valence_band_eV": 2.27, "below_conduction_band_eV": 0.1, "kind": "shallow donor"}]}, "structure": {"cell": {"a": 3.641, "c": 29.342}, "sites": [["Zr", "6c", 0, 0, 0.1224], ["N", "6c", 0, 0, 0.1961], ["Br", "6c", 0, 0, 0.3884]], "relaxed_in": "r²SCAN+rVV10", "starting_structure": "a calculated one from the Materials Project"}, "ground_state": {"method": "r²SCAN+rVV10", "program": "our DFT code", "energy_above_hull_meV_per_atom": 0, "magnetic_order": "none"}, "notes_on_the_results": {"notes": ["VASP then ran HSE06 on two of the defect's structures and on the perfect cell, with the atoms held. Those are the states that were stable in r²SCAN or might become so, and the hybrid hasn't tested any other charge. The valence-band top is the perfect cell's highest level, moved by r²SCAN's step from its k-point to the true top, and the gap of 2.4 eV is HSE06's by our DFT code.", "As the Fermi level rises through the gap, the defect's charge goes from +1 to 0. (+1/0) is shallow: no deeper state of its electron was found, and a hydrogen-like model with a calculated band mass of 0.81 free-electron masses binds it by roughly 0.097 eV. No negative state was found to be stable in the gap.", "Counting from the valence-band top, the study from r²SCAN+rVV10's energies, in the same gap, has (+1/0) shallow, about 0.097 eV from the conduction-band bottom by a hydrogen-like model.", "At a charge of +1, its 3 nearest Zr (at first 2.89 Å away) move about 0.1 Å outwards, and its 3 nearest N (at first 3.20 Å away) move about 0.1 Å inwards.", "In HSE06 some of the charge is in a band at a charge of 0, so that state is left out.", "These further numbers aren't settled. A state at a charge of 0 isn't counted, since some of the charge is in a band. If it is counted, then by HSE06's own states, at +1 and 0, (+1/0) lies 0.22 eV below the conduction-band bottom. The energy of so spread an electron depends on the cell. At its one k-point, the perfect crystal's lowest empty level lies 0.13 eV above the conduction-band bottom, and the electron gains up to 0.15 eV by exchange with itself."]}, "run_times": {"this_property": ["Our DFT code, r²SCAN single point, 2 runs (6 atoms): 6 s (100 k-points) and 9 s (432 k-points) on 4 vCPUs (AMD EPYC).", "Our DFT code, r²SCAN single point with band energies, 2 runs (6 atoms, 100 k-points): 7 s (bands at 33 k-points) and 8 s (bands at 81 k-points) on 4 vCPUs (AMD EPYC).", "Our DFT code, HSE06 single point with band energies (6 atoms, 100 k-points, bands at 1 k-point): 21 s on 16 vCPUs (AMD EPYC).", "Our DFT code, r²SCAN single point with band energies (6 atoms, 169 k-points, bands at 4 k-points): 6 s on 4 vCPUs (AMD EPYC).", "Our DFT code, r²SCAN DFPT Γ-point phonons, permittivity and Born charges with their ground state (6 atoms, 169 k-points, further k-points of its own for the field's response): 14 s on 16 vCPUs (AMD EPYC).", "pydefect, finite-size charge corrections, 5 runs: 2 to 3 s each on 4 vCPUs (AMD EPYC), summing to 14 s.", "Its runs, timed or not, include those on the perfect crystal, and the semilocal search for the defect's structures."]}}